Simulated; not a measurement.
{"formula": "C13H17BO3", "space_group": "P-1", "property": "relaxed structure and formation energy", "method": {"name": "r²SCAN+rVV10", "program": "dft", "known_error": "On molecular and organic crystals with hydrogen in our tests, none with a Hubbard U, it put 14 formation energies 0.1 eV per atom below their measured enthalpies, and made volumes 5% too small, on average. Its competing phases and elements may have used any of our builds. Put on one zero, their energies agreed within 0.13 meV per atom in nine of ten, but about one magnetic run in fifty ended in another state."}, "notes": ["The hull is built from a list of measured and predicted phases of these elements, in the same method. Most of those were relaxed by a learned potential and then loosely by DFT, which in a few left the potential's cell as it was.", "The formation energy leaves out zero-point energy, which matters with so much hydrogen.", "The cohesive energy is relative to free atoms, and not to free molecules.", "An organic compound can lie far above the hull and still keep, since its bonds change only over high barriers.", "The groups are judged by their atoms' distances, and leave out bonds to metals.", "A label such as C1 counts that element's sites, in the structure's order.", "The formation energy is relative to graphite, H₂ molecules, α-rhombohedral B and O₂ molecules.", "Our list of phases has no other structure of this formula, so none was compared.", "In a crystal of molecules, the gap in r²SCAN+rVV10 was typically 35 to 45% narrower than by G₀W₀ in our tests."], "structure": {"cell": {"a": 6.433, "b": 9.606, "c": 10.249, "alpha": 104.66, "beta": 95.54, "gamma": 90.3}, "sites": [["C", "2i", 0.0052, 0.1675, 0.469], ["C", "2i", 0.0134, 0.5316, 0.7038], ["C", "2i", 0.0598, 0.3575, 0.3499], ["C", "2i", 0.0754, 0.7187, 0.5925], ["C", "2i", 0.256, 0.0497, 0.8477], ["C", "2i", 0.2241, 0.4948, 0.701], ["C", "2i", 0.2861, 0.6842, 0.5899], ["C", "2i", 0.313, 0.2724, 0.0371], ["C", "2i", 0.3312, 0.2059, 0.8875], ["C", "2i", 0.2725, 0.73, 0.0434], ["C", "2i", 0.3581, 0.5725, 0.6435], ["C", "2i", 0.3821, 0.8886, 0.2725], ["C", "2i", 0.4472, 0.7682, 0.1576], ["H", "2i", 0.0922, 0.5274, 0.2515], ["H", "2i", 0.1144, 0.8955, 0.4976], ["H", "2i", 0.1003, 0.041, 0.8796], ["H", "2i", 0.1524, 0.2589, 0.0584], ["H", "2i", 0.2214, 0.3265, 0.3488], ["H", "2i", 0.1304, 0.7055, 0.0843], ["H", "2i", 0.2484, 0.0056, 0.7385], ["H", "2i", 0.2344, 0.8559, 0.3016], ["H", "2i", 0.3613, 0.9849, 0.8965], ["H", "2i", 0.2424, 0.8199, -0.0024], ["H", "2i", 0.3538, 0.3873, 0.066], ["H", "2i", 0.3085, 0.6369, 0.9641], ["H", "2i", 0.3907, 0.7435, 0.5445], ["H", "2i", 0.4149, 0.2202, 0.1008], ["H", "2i", 0.3568, 0.9881, 0.2411], ["H", "2i", 0.5201, 0.5425, 0.6407], ["H", "2i", 0.502, 0.0897, 0.6391], ["B", "2i", 0.313, 0.3751, 0.7659], ["O", "2i", 0.1898, 0.141, 0.4842], ["O", "2i", 0.1922, 0.284, 0.8118], ["O", "2i", 0.4772, 0.642, 0.2114]], "relaxed_in": "r²SCAN+rVV10", "before_relaxation": {"source": "a measured one from the Crystallography Open Database", "space_group": "P-1", "cell": {"a": 6.664, "b": 9.537, "c": 10.771, "alpha": 102.25, "beta": 93.24, "gamma": 94.07}, "sites": [["C", "2i", 0.0048, 0.1846, 0.4735], ["C", "2i", 0.0278, 0.5348, 0.7212], ["C", "2i", 0.0452, 0.3611, 0.3359], ["C", "2i", 0.0755, 0.7079, 0.5919], ["C", "2i", 0.2155, 0.0469, 0.8306], ["C", "2i", 0.225, 0.4974, 0.7107], ["C", "2i", 0.2729, 0.6734, 0.5811], ["C", "2i", 0.2947, 0.2385, 0.0236], ["C", "2i", 0.3091, 0.1976, 0.8826], ["C", "2i", 0.3148, 0.7223, 0.0534], ["C", "2i", 0.3458, 0.5697, 0.6393], ["C", "2i", 0.4097, 0.8872, 0.2619], ["C", "2i", 0.4752, 0.7699, 0.1615], ["H", "2i", 0.0572, 0.5117, 0.2318], ["H", "2i", 0.0829, 0.8596, 0.4795], ["H", "2i", 0.0846, 0.0364, 0.8622], ["H", "2i", 0.1591, 0.2156, 0.0432], ["H", "2i", 0.1771, 0.3372, 0.3257], ["H", "2i", 0.1874, 0.7044, 0.087], ["H", "2i", 0.2024, 0.0286, 0.7393], ["H", "2i", 0.2771, 0.8599, 0.284], ["H", "2i", 0.2997, 0.9795, 0.8573], ["H", "2i", 0.3055, 0.7965, 0.006], ["H", "2i", 0.3301, 0.34, 0.053], ["H", "2i", 0.3494, 0.6357, 0.9983], ["H", "2i", 0.3572, 0.7206, 0.5342], ["H", "2i", 0.3855, 0.1862, 0.065], ["H", "2i", 0.4072, 0.974, 0.2304], ["H", "2i", 0.4787, 0.5477, 0.6306], ["H", "2i", 0.4976, 0.0968, 0.664], ["B", "2i", 0.3059, 0.3783, 0.7737], ["O", "2i", 0.1747, 0.1495, 0.471], ["O", "2i", 0.1874, 0.292, 0.8285], ["O", "2i", 0.4989, 0.6506, 0.2213]]}}, "values": {"formation_energy_eV_per_atom": -0.304, "energy_above_hull_meV_per_atom": 165, "cohesive_energy_eV_per_atom": 4.86, "band_gap_eV": 2.94, "gap_is_direct": false, "least_direct_gap_eV": 2.96, "density_g_per_cm3": 1.26, "volume_Å3_per_atom": 8.96, "magnetic_order": "none", "covalent_groups_of_non_metals_per_formula_unit": {"C13H17BO3": 1}, "dimensions_of_bonding": 0, "is_polar": false, "nearest_neighbours_Å": {"C–H": 1.08, "C–O": 1.22, "B–O": 1.36, "C–C": 1.38}, "neighbours": {"C1": "1 H at 1.11 Å, 1 O at 1.22 Å and 1 C at 1.47 Å (O–C–C 124°)", "C2, C3, C7 and C11": "1 H at 1.08 to 1.09 Å and 2 C at 1.38 to 1.40 Å (C–C–C 119 to 121°)", "C4": "3 C (2 at 1.40 and 1 at 1.47 Å)", "C5, C8, C10 and C12": "3 H at 1.09 Å and 1 C at 1.51 to 1.52 Å", "C6": "2 C at 1.40 Å (119° apart) and 1 B at 1.55 Å", "C9 and C13": "1 O at 1.46 Å and 3 C at 1.51 to 1.58 Å", "H1, H2, H3, H4, H5, H6, H7, H8, H9, H10, H11, H12, H13, H14, H15, H16 and H17": "1 C at 1.08 to 1.11 Å", "B": "2 O at 1.36 and 1.37 Å (114° apart) and 1 C at 1.55 Å", "O1": "1 C at 1.22 Å", "O2 and O3": "1 B at 1.36 to 1.37 Å and 1 C at 1.46 Å (B–O–C 108°)"}, "lowest_mixture_of_other_formulas": [{"formula": "CH4", "space_group": "I-43m", "share_of_atoms": 0.515, "formation_energy_eV_per_atom": -0.258, "structure_is_from": "the Materials Project"}, {"formula": "C", "share_of_atoms": 0.279}, {"formula": "H3BO3", "space_group": "P3_2", "share_of_atoms": 0.206, "formation_energy_eV_per_atom": -1.633, "structure_is_from": "the Materials Project"}], "energy_above_that_mixture_meV_per_atom": 165}, "measured": ["Measured at an unlisted temperature: a = 6.664 Å, b = 9.537 Å, c = 10.771 Å, α = 102.25°, β = 93.24° and γ = 94.07° (Urdaneta et al., Acta Crystallographica C, 2012; COD 2018495). The relaxed volume is 8.4% smaller. In the measured cell, the relaxed fractional coordinates put the farthest atom 0.56 Å from its measured place."], "notes_on_the_results": {"notes": ["DFT reaches this structure both by itself and after a learned potential has taken the relaxation's first steps. No distortion of lower symmetry was looked for, except any that an order of spins or orbitals brings, so the crystal may be unstable against one.", "Its volume ends 8% smaller than in the measured structure from which it began. The calculation leaves out thermal and zero-point expansion.", "The strongest bonds, judged by their lengths, form separate C₁₃H₁₇BO₃ groups, and the shortest contact between those is H–H at 2.06 Å. Between atoms other than H it is C–O at 3.16 Å.", "No moments survive from a start with parallel spins.", "The band gap is indirect, from the zone-boundary point k = (0.5, −0.5, 0) to the zone-boundary point k = (0, 0.5, 0). The least direct gap lies at the zone-boundary point k = (0, 0.5, 0). Here k is in the reciprocal axes of the conventional cell."]}, "run_times": {"relaxation_and_ground_state": ["The learned potential PET-MAD, first guess at the structure, which DFT may not use (68 atoms): 52 s on 4 vCPUs (AMD EPYC).", "r²SCAN+rVV10 single point, 2 runs (68 atoms, 18 k-points, spin-polarised): 13 to 18 s each on 16 vCPUs (AMD EPYC).", "r²SCAN+rVV10 relaxation, 4 runs (68 atoms): from 5 s (12 k-points, 2 steps) to 34 s (18 k-points, 16 steps) on 16 vCPUs (AMD EPYC), summing to 89 s.", "r²SCAN+rVV10 single point with band energies, 2 runs (68 atoms, 16 k-points): 14 s (bands at 38 k-points) and 23 s (bands at 82 k-points) on 16 vCPUs (AMD EPYC).", "Together these used 45 vCPU-minutes."]}}